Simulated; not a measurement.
{"formula": "Hf3GaN", "space_group": "Cmcm", "property": "surface energy and work function", "of": {"face": "(0 0 1)", "terminations": ["HfGa, with Hf at 1.76 Å beneath it as cut", "Hf, with N at 0.41 Å beneath it as cut"]}, "method": {"name": "r²SCAN on a slab", "program": "dft", "known_error": "In our r²SCAN tests, work functions were 0.2 eV too low on average and up to 0.7 (37 faces of 16 crystals), and five elements' mean surface energies within 21% of measurement; compounds' are untested."}, "notes": ["The surface stress is rough: in our test on one face of a metal, it went from 0.8 to 1.9 N/m with the mesh and the thickness.", "The cut breaks 26.7 Hf–Hf (3.15 to 3.53 Å), 16.0 Hf–Ga (2.80 to 2.91 Å) and 5.3 Hf–N (2.25 Å) bonds per nm², for the two new faces together.", "The slab's two sides differ, so its energy and stress are their means, and any pair of numbers is in the order of the terminations.", "The slab is bare and stoichiometric. A learned potential (PET-OMat) chose its cut and starting positions, from which r²SCAN relaxed it, with its middle held. A reconstruction may have been missed, and no other thickness was tried.", "The values leave out spin–orbit coupling."], "values": {"mean_surface_energy_J_per_m2": 2.2, "work_function_eV": [3.98, 3.54], "mean_tensile_surface_stress_averaged_over_directions_N_per_m": 3.4, "outer_atoms_move_out_from_slab_middle_A": [{"Hf": -0.11, "Ga": 0.12}, {"Hf": -0.09}]}, "structure": {"cell": {"a": 3.338, "b": 11.237, "c": 8.704}, "sites": [["Hf", "4c", 0, 0.0494, 0.25], ["Hf", "8f", 0, 0.3712, 0.0474], ["Ga", "4c", 0, 0.7465, 0.25], ["N", "4a", 0, 0, 0]], "relaxed_in": "r²SCAN", "starting_structure": "a calculated one, made by putting other elements into a structure from the Materials Project or the Crystallography Open Database and relaxing it with the learned potential PET-OMat", "slab": {"atoms": 20, "thickness_A": 17.4, "surface_cell": {"a": 3.34, "b": 5.86, "gamma": 73.5}}}, "ground_state": {"method": "r²SCAN", "program": "dft", "energy_above_hull_meV_per_atom": 0, "magnetic_order": "none"}, "run_times": {"this_property": ["The learned potential PET-OMat, first guess at the structure, which DFT may not use (10 atoms): 6 s on 4 vCPUs (AMD EPYC).", "The learned potential PET-OMat, screening and relaxations of candidate slabs, 3 runs (at most 112 atoms): from 32 s (1 face) to 3.8 min (14 faces) on 16 vCPUs, summing to 5.0 min.", "r²SCAN relaxation in a fixed cell, 3 runs (cell with vacuum): from 42 s (30 atoms, 55 k-points, 5 steps) to 94 s (50 atoms, 25 k-points, 7 steps) on 16 vCPUs (AMD EPYC), summing to 3.6 min.", "r²SCAN single point, 6 runs: from 30 s (10 atoms, 1,360 k-points) to 94 s (50 atoms, 56 k-points, cell with vacuum) on 16 vCPUs (AMD EPYC), summing to 5.5 min.", "Together these used 3.8 vCPU-hours.", "These runs were for 3 cuts of its faces together."]}}